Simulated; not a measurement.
{"formula": "Ti4V2In3C3", "space_group": "C2/c", "property": "relaxed structure and formation energy", "method": {"name": "r²SCAN", "program": "dft", "known_error": "On alloys and other crystals with few anions or none in our tests, it missed measured formation enthalpies by 0.05 eV per atom and volumes by 1.5% on average. Its competing phases and elements may have used any of our builds. Put on one zero, their energies agreed within 0.13 meV per atom in nine of ten, but about one magnetic run in fifty ended in another state."}, "notes": ["A learned potential took the relaxation's first steps, and DFT finished it. No distortion of lower symmetry was looked for, except any that an order of spins or orbitals brings, so the crystal may be unstable against one.", "The hull is built from a list of measured and predicted phases of these elements, in the same method. Most of those were relaxed by a learned potential and then loosely by DFT, which in a few left the potential's cell as it was.", "In our tests the cohesive energies of 22 transition metals missed by 0.4 eV per atom on average, and a compound carries its elements' errors in proportion.", "The states at the Fermi level are averaged over about 0.1 eV.", "A label such as Ti1 counts that element's sites, in the structure's order.", "The formation energy is relative to ω-Ti (lower in r²SCAN than its usual form), bcc V, tetragonal In and graphite.", "Our list of phases has no other structure of this formula, so none was compared."], "values": {"formation_energy_eV_per_atom": -0.677, "energy_above_hull_meV_per_atom": 0, "cohesive_energy_eV_per_atom": 5.52, "band_gap_eV": 0.0, "states_at_fermi_level_per_eV_per_atom": 0.46, "unenhanced_sommerfeld_coefficient_mJ_per_K2_per_mol_of_atoms": 1.09, "density_g_per_cm3": 6.49, "volume_Å3_per_atom": 14.37, "magnetic_order": "none", "dimensions_of_bonding": 3, "is_polar": false, "nearest_neighbours_Å": {"V–C": 2.04, "Ti–C": 2.12, "Ti–In": 2.96}, "neighbours": {"Ti1 and Ti2": "3 C at 2.12 Å, 4 V at 2.79 to 3.13 Å, 5 Ti at 2.86 to 3.13 Å and 3 In at 2.96 to 2.97 Å", "V": "3 C at 2.04 Å, 1 V at 2.72 Å, 8 Ti (2 at 2.79, 4 at 3.08 and 2 at 3.13 Å) and 3 In (1 at 3.00 and 2 at 3.01 Å)", "In1 and In2": "4 Ti at 2.96 to 2.97 Å, 6 In at 2.99 to 3.15 Å and 2 V at 3.00 to 3.01 Å [anticuboctahedron]", "C1": "2 V at 2.04 Å and 4 Ti at 2.12 Å [CV₂Ti₄ octahedron, angles 84 to 96°]", "C2": "2 V at 2.04 Å and 4 Ti at 2.12 Å [CV₂Ti₄ octahedron, angles 84 to 98°]"}, "lowest_mixture_of_other_formulas": [{"formula": "Ti2InC", "space_group": "P6_3/mmc", "share_of_atoms": 0.667, "formation_energy_eV_per_atom": -0.794, "structure_is_from": "the Materials Project"}, {"formula": "V2InC", "space_group": "P6_3/mmc", "share_of_atoms": 0.333, "formation_energy_eV_per_atom": -0.438, "structure_is_from": "the Materials Project"}], "energy_above_that_mixture_meV_per_atom": -2}, "structure": {"cell": {"a": 9.276, "b": 5.359, "c": 14.216, "beta": 102.58}, "sites": [["Ti", "8f", 0.1105, 0.0797, 0.0809], ["Ti", "8f", 0.2212, 0.0851, 0.419], ["V", "8f", 0.0608, 0.4151, 0.9272], ["In", "4e", 0, 0.9056, 0.25], ["In", "8f", 0.1612, 0.4218, 0.2492], ["C", "4c", 0.25, 0.25, 0], ["C", "8f", 0.0817, 0.2548, 0.5]], "relaxed_in": "r²SCAN", "before_relaxation": {"source": "a calculated one from the Open Quantum Materials Database", "space_group": "C2/c", "cell": {"a": 9.321, "b": 5.386, "c": 14.252, "beta": 102.65}, "sites": [["Ti", "8f", 0.1103, 0.0793, 0.0806], ["Ti", "8f", 0.2213, 0.0854, 0.4194], ["V", "8f", 0.0613, 0.4149, 0.9276], ["In", "4e", 0, 0.9059, 0.25], ["In", "8f", 0.1614, 0.4208, 0.2487], ["C", "4c", 0.25, 0.25, 0], ["C", "8f", 0.0813, 0.2558, 0.5]]}}, "notes_on_the_results": {"notes": ["Through its 3 C, each Ti shares edges with 2 Ti and 1 V, and corners with 5 Ti (Ti–C–Ti 93 to 180°) and 4 V. Through its 3 C, V shares edges with 2 Ti and 1 V, and corners with 8 Ti and 1 V (V–C–V 180°). That count leaves out In.", "No lower state came from starting with parallel or opposed spins."]}, "run_times": {"relaxation_and_ground_state": ["The learned potential PET-OMat, first guess at the structure, which DFT may not use (24 atoms): 10 s on 4 vCPUs (AMD EPYC).", "r²SCAN single point (24 atoms, 30 k-points, spin-polarised): 93 s on 4 vCPUs (Intel Xeon).", "r²SCAN single point, 13 runs: from 5 s (24 atoms, 96 k-points, light settings) to 44 s (48 atoms, 60 k-points, spin-polarised, light settings) on 16 vCPUs, summing to 4.4 min.", "r²SCAN relaxation (24 atoms, 120 k-points, 5 steps): 21 s on 16 vCPUs (AMD EPYC).", "r²SCAN single point with band energies (24 atoms, 144 k-points, bands at 164 k-points): 38 s on 16 vCPUs (AMD EPYC).", "Together these used 92 vCPU-minutes."]}}